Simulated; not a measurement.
{"formula": "Ba3P4", "space_group": "Fdd2", "property": "orbital make-up of the electronic states", "method": {"name": "r²SCAN+rVV10, with Löwdin's projections of the states", "program": "our DFT code", "known_error": "In our tests on 61 crystals, our DFT code and VASP agreed within 0.05 eV on a centre and 1 point on a share nine times in ten, but another choice of orbitals often changes a share by 10 to 60% of itself, and typically moves a centre by 0.1 eV, or by 0.3 for an early metal's d and 0.7 for a metal's p."}, "notes": ["Our DFT code projects the states on free atoms' orbitals, made orthogonal by Löwdin's method, and our own script averages over energy, so counts and shares are approximate.", "A shell's centre is the mean energy of the middle 80% of its filled states, over all its element's atoms, and its marks are the means around their 10% and 90% points. Its count includes its share of the bonds, so a formally empty shell has one too.", "Energies are from the valence-band top, and states are counted down to −17 eV. A shell may have gaps between its marks, so its centre is a mean and needn't be a level. Weight in a distant band can pull a mark far out, and the centre too.", "The shares of the highest filled and the lowest empty state are means over any states that are degenerate with them. Those within 0.3 eV can differ, since a flatter band nearby can outweigh that state.", "The rest of the states lies in shells that aren't named, such as most elements' outer s, or in no orbital, as between the atoms. Most metals' empty p shells aren't projected on, so their neighbours' counts and shares take in part of that weight.", "The empty d shell of Ba is projected on for the shares, and not for the counts.", "The d shell of Ba is wide enough to take in part of the neighbours' states, so its weight in the filled states can be too high.", "These states are calculated without spin–orbit coupling, which would split Ba 5p."], "caution": "The crystal's structure or ground state is in some doubt; see the notes after the results.", "values": {"filled_shells": {"Ba 5p": {"electrons_per_atom": 6.0, "centre_eV": -13.28, "lower_mark_eV": -13.8, "upper_mark_eV": -12.2}, "P 3p": {"electrons_per_atom": 4.2, "centre_eV": -2.44, "lower_mark_eV": -7.2, "upper_mark_eV": -0.5}}, "shares_within_0.3_eV_of_the_valence_band_top_percent": {"P 3p": 76, "Ba 5d": 17, "the rest": 8}, "shares_within_0.3_eV_of_the_conduction_band_bottom_percent": {"Ba 5d": 64, "P 3p": 23, "the rest": 13}, "shares_of_the_highest_filled_state_percent": {"P 3p": 80, "Ba 5d": 10, "the rest": 10}, "shares_of_the_lowest_empty_state_percent": {"Ba 5d": 60, "P 3p": 24, "the rest": 15}}, "structure": {"cell": {"a": 14.834, "b": 18.187, "c": 6.189}, "sites": [["Ba", "8a", 0, 0, 0], ["Ba", "16b", 0.0054, 0.1692, 0.4922], ["P", "16b", 0.0779, 0.4968, 0.0066], ["P", "16b", 0.097, 0.173, 0.9801]], "relaxed_in": "r²SCAN+rVV10", "starting_structure": "a measured one from the Crystallography Open Database"}, "ground_state": {"method": "r²SCAN+rVV10", "program": "our DFT code", "energy_above_hull_meV_per_atom": 0, "magnetic_order": "none"}, "notes_on_the_results": {"notes": ["The highest energy at which Ba 5p holds most of the states is −12.95 eV, and the next band begins 0.45 eV above that.", "The remaining notes are on the crystal's structure and ground state.", "At its size, the gap in r²SCAN+rVV10 is typically 20 to 40% too narrow, by our tests, and can be under half the real one."]}, "run_times": {"this_property": ["Our DFT code, r²SCAN+rVV10 single point with density of states, 2 runs (14 atoms, 6×6×6 k-mesh, 10×10×10 k-mesh for the density of states): 58 to 75 s each on 16 vCPUs (AMD EPYC).", "Of these, the runs added for the analysis of the shells used 15 vCPU-minutes.", "Of these, the runs added for the analysis of the band edges used 20 vCPU-minutes."]}}